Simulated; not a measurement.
{"material": "amorphous SiO₂/largely crystalline HfO₂ with an oxide layer of 75% Th and 25% Sr", "family": "dipole layers between amorphous silica and largely crystalline hafnia", "design": {"dopant": "Sr", "codopant": "Th", "share": 75}, "added_cations_1e14_per_cm2": {"Sr": 1.81, "Th": 5.44}, "method": "Learned potentials made this structure. NEP89 quenched the two films, and PET-MAD relaxed them, and then, with every mass set to 25 u, melted the middle of the stack at 5000 K, held it at 3200 K for 4.5 ps, cooled it to 1400 K in 9 ps and then to 100 K, and relaxed it. r²SCAN at 500 eV (PAW, Γ point, dipole correction) then relaxed it for up to 12 steps, towards 0.12 eV/Å. Atoms tagged 0 stayed where the potentials put them, and those tagged 2 moved as one body. The undoped stacks' and crystalline oxides' values were calculated beforehand in the DFT code, with the same PAW files. A threshold shift is the vacuum step of a blank, which is the same stack with a layer of HfO₂, less this stack's.", "check_against_measurements": "This method missed its check: for six elements, differences between mean shifts were 0.32 V off, where 0.25 was allowed and predicting no change gives 0.44. That supports a large change's direction, and not its size. The other quantities are unchecked. Measured with Sr alone, in other stacks: the most negative of five caps of unknown dose (Kirsch et al., Applied Physics Letters, 2008), whose shifts were 0.25 to 0.6 V in size (Sivasubramani et al., VLSI Symposium 2007). No measured shift was compared for Th.", "limits": "There is no silicon channel, gate metal or fixed charge, and the layer was put at the interface by hand. The potentials have no explicit long-range electrostatics. PET-MAD's energies favour large dipoles more than r²SCAN's do, so it probably exaggerates differences between layers. The slab's free faces can set its gap. The melt's height is fixed by an assumed volume for each oxide, which the added thickness mostly repeats.", "note": "This is one small glass. Its step scatters from glass to glass by 0.6 to 1.2 V, depending on the layer, so only the mean of many is a prediction. A state's shares are as the DFT code divides it among the atoms, and another division would give other shares.", "zero_of_the_shifts": "The blank only adds HfO₂ to HfO₂, which should shift nothing, yet its vacuum step lies 0.26 ± 0.05 V from that of the stack with no layer, for an unknown cause. So the zero of these shifts is unsure by about that much, and those from the blank were mostly more negative than the measured ones.", "threshold_shift_of_all_cells_V": {"mean": -0.555, "standard_error": 0.072, "cells": 128, "mean_from_the_stack_with_no_layer": -0.291}, "r2SCAN": {"vacuum_step_hafnia_less_silica_eV": -0.863, "slab_gap_eV": 4.312, "highest_filled_state_shares": {"Si": 0.0, "O": 0.96, "Hf": 0.04, "Th": 0.0, "Sr": 0.0}, "lowest_empty_state_shares": {"Si": 0.01, "O": 0.46, "Hf": 0.37, "Th": 0.16, "Sr": 0.01}, "threshold_shift_V": -0.51, "largest_force_left_eV_per_angstrom": 0.232, "dopants": {"Sr": {"effective_coordination_number": 5.98, "oxygen_bond_angstrom": 2.572, "share_of_its_oxygens_on_Si": 0.31, "share_of_its_oxygens_on_Hf": 0.54}, "Th": {"effective_coordination_number": 5.62, "oxygen_bond_angstrom": 2.338, "share_of_its_oxygens_on_Si": 0.33, "share_of_its_oxygens_on_Hf": 0.59}}, "Si_O_Si_bridges": 43, "oxygens_on_one_Si": 11, "O_O_bonds": 0}, "structure_from_the_learned_potentials": {"cell_angstrom": [10.5, 10.5, 30.0], "elements": "Si Si Si O Si O Si O O O O Si Si Si Si O O Si O Si Si O O Si O Si O O Si O O Si O Si O Si Si O Si Si Si O O O O O O O O Si O O O O Si O O O O O O O O O O O O O O O O O O Hf Hf O O O O O O O O O Hf O O O O O O O O Hf O O O Hf O Hf O O Hf O Hf Hf Hf O O O Hf O O Hf Hf O O Hf O O Hf Hf O O O Hf Hf O O Hf Hf O Hf O O O O Hf Hf O O Hf O O O Th O O O Th Th O O Sr O Th O Th Sr O O O Th O O O", "tags": "1011110001110111010111011010011010000100011100000101010010010000010101112111121121112221222121112212112211222222221122221121211112112121121212211111111111111111111111", "positions_angstrom": [[2.692, 7.412, 12.313], [4.583, 10.281, 6.399], [4.627, 6.263, 10.703], [0.794, 0.484, 11.512], [8.618, 7.002, 12.448], [8.279, 3.888, 10.4], [7.96, 3.932, 8.784], [3.571, 0.845, 5.641], [2.392, 4.998, 7.903], [9.791, 6.376, 15.934], [5.838, 6.955, 9.924], [8.293, 7.058, 16.137], [2.43, 1.911, 6.158], [3.512, 2.03, 13.16], [4.27, 3.32, 10.603], [3.035, 0.623, 10.134], [4.439, 0.126, 8.002], [1.685, 4.236, 11.942], [9.932, 1.533, 7.657], [9.018, 4.014, 11.868], [9.888, 10.36, 10.965], [4.319, 7.035, 12.12], [4.771, 2.489, 9.18], [2.313, 10.425, 11.426], [5.072, 4.714, 10.818], [3.667, 1.329, 8.803], [3.238, 6.452, 9.922], [2.744, 3.464, 5.73], [8.448, 7.494, 6.956], [7.314, 7.806, 13.027], [0.599, 4.622, 14.115], [3.612, 7.319, 6.686], [1.952, 5.891, 12.243], [7.721, 10.218, 6.217], [0.664, 5.128, 6.037], [2.115, 6.365, 8.734], [6.062, 6.389, 8.424], [8.762, 2.916, 13.042], [2.249, 4.91, 6.278], [8.604, 1.15, 8.511], [9.87, 1.815, 6.053], [2.68, 3.774, 10.676], [10.448, 9.097, 10.116], [8.938, 7.121, 10.83], [9.361, 3.34, 5.716], [0.924, 1.578, 5.588], [7.606, 2.42, 8.326], [9.434, 7.773, 8.234], [8.337, 8.736, 5.915], [9.996, 7.608, 9.712], [4.711, 6.505, 7.564], [4.574, 2.484, 11.975], [7.852, 10.403, 7.83], [8.878, 9.999, 12.135], [9.651, 4.77, 6.46], [9.295, 4.494, 8.032], [0.736, 6.554, 9.549], [6.132, 10.405, 5.872], [3.072, 6.178, 5.63], [8.374, 5.367, 12.585], [4.128, 8.732, 6.1], [7.008, 7.414, 7.65], [8.808, 6.131, 6.125], [6.715, 4.896, 8.414], [2.352, 7.602, 7.696], [9.944, 7.408, 13.311], [8.712, 0.802, 5.474], [3.036, 0.515, 12.763], [2.51, 1.845, 7.785], [9.083, 0.898, 10.014], [4.624, 5.382, 14.758], [0.138, 4.074, 11.516], [8.697, 1.638, 24.453], [4.431, 8.075, 18.648], [6.064, 0.347, 20.106], [2.526, 7.845, 19.631], [9.728, 0.567, 14.77], [8.667, 3.389, 22.498], [0.899, 3.984, 16.812], [1.426, 1.452, 16.357], [1.012, 8.624, 24.526], [5.918, 0.812, 18.159], [9.272, 9.01, 18.299], [3.171, 3.201, 18.25], [4.822, 5.126, 22.982], [8.701, 8.63, 24.462], [8.664, 10.377, 22.506], [5.598, 9.742, 14.422], [5.941, 3.38, 22.686], [3.451, 1.631, 24.465], [8.67, 6.888, 22.497], [9.043, 1.181, 17.683], [0.697, 6.882, 22.697], [1.339, 2.258, 18.198], [6.781, 1.431, 15.776], [2.24, 5.0, 20.38], [3.453, 8.621, 24.453], [7.411, 6.879, 24.079], [9.955, 1.618, 20.884], [10.077, 5.134, 22.984], [9.955, 5.137, 20.961], [4.766, 9.264, 20.4], [7.406, 3.384, 24.079], [3.418, 6.86, 22.505], [8.561, 7.758, 19.504], [7.366, 2.312, 17.548], [10.077, 8.629, 22.996], [3.412, 10.383, 22.508], [3.412, 3.37, 22.499], [3.451, 5.117, 24.459], [10.078, 1.632, 22.991], [1.01, 1.632, 24.521], [1.008, 5.132, 24.517], [7.409, 10.381, 24.087], [0.828, 6.472, 14.501], [10.227, 8.362, 20.782], [0.689, 3.382, 22.7], [2.162, 10.378, 24.096], [6.262, 8.627, 24.51], [0.69, 10.379, 22.713], [9.024, 3.379, 20.452], [6.112, 5.3, 18.754], [6.256, 5.13, 24.508], [3.493, 9.969, 18.203], [8.698, 5.138, 24.449], [1.071, 6.59, 20.392], [3.457, 3.463, 20.322], [2.406, 8.77, 11.436], [4.757, 1.659, 20.865], [2.161, 6.874, 24.089], [9.233, 0.289, 19.453], [5.178, 4.604, 20.346], [4.82, 1.631, 22.988], [8.066, 6.533, 17.691], [6.258, 1.637, 24.512], [2.18, 1.88, 20.133], [8.356, 8.621, 15.735], [4.829, 8.625, 22.986], [9.719, 4.91, 17.623], [5.936, 10.381, 22.702], [10.374, 3.423, 18.95], [2.161, 3.378, 24.087], [5.943, 6.876, 22.688], [7.98, 4.271, 18.903], [2.48, 7.753, 13.863], [2.426, 10.166, 20.258], [7.66, 9.571, 20.114], [7.102, 6.321, 15.336], [4.994, 8.479, 16.677], [7.897, 10.109, 14.074], [10.456, 2.653, 14.944], [2.211, 3.078, 13.047], [4.1, 2.059, 14.652], [6.744, 3.946, 14.602], [4.343, 6.096, 17.998], [3.338, 4.728, 16.494], [2.073, 6.42, 16.074], [5.302, 7.465, 14.541], [0.222, 9.771, 16.591], [5.89, 3.869, 17.26], [10.354, 6.459, 18.829], [0.744, 0.275, 18.82], [4.754, 0.326, 16.241], [8.68, 3.584, 16.311], [6.323, 7.267, 19.328], [7.63, 1.805, 19.782]]}, "structure_after_r2SCAN": {"cell_angstrom": [10.5, 10.5, 30.0], "elements": "Si Si Si O Si O Si O O O O Si Si Si Si O O Si O Si Si O O Si O Si O O Si O O Si O Si O Si Si O Si Si Si O O O O O O O O Si O O O O Si O O O O O O O O O O O O O O O O O O Hf Hf O O O O O O O O O Hf O O O O O O O O Hf O O O Hf O Hf O O Hf O Hf Hf Hf O O O Hf O O Hf Hf O O Hf O O Hf Hf O O O Hf Hf O O Hf Hf O Hf O O O O Hf Hf O O Hf O O O Th O O O Th Th O O Sr O Th O Th Sr O O O Th O O O", "tags": "1011110001110111010111011010011010000100011100000101010010010000010101112111121121112221222121112212112211222222221122221121211112112121121212211111111111111111111111", "positions_angstrom": [[2.688, 7.415, 12.267], [4.583, 10.281, 6.399], [4.631, 6.234, 10.691], [0.796, 0.38, 11.623], [8.741, 6.739, 12.352], [8.275, 3.804, 10.365], [7.96, 3.932, 8.784], [3.571, 0.845, 5.641], [2.392, 4.998, 7.903], [9.983, 5.811, 15.558], [5.828, 6.962, 9.917], [8.474, 6.418, 15.838], [2.43, 1.911, 6.158], [3.718, 1.837, 13.052], [4.338, 3.303, 10.617], [2.979, 0.626, 10.106], [4.439, 0.126, 8.002], [1.666, 4.096, 12.021], [9.932, 1.533, 7.657], [9.228, 3.796, 11.691], [9.888, 10.307, 10.952], [4.31, 7.004, 12.108], [4.771, 2.489, 9.18], [2.334, 10.354, 11.388], [5.139, 4.702, 10.823], [3.667, 1.329, 8.803], [3.252, 6.412, 9.901], [2.744, 3.464, 5.73], [8.448, 7.494, 6.956], [7.36, 7.421, 12.881], [0.79, 4.316, 13.52], [3.612, 7.319, 6.686], [1.972, 5.884, 12.18], [7.721, 10.218, 6.217], [0.664, 5.128, 6.037], [2.115, 6.365, 8.734], [6.062, 6.389, 8.424], [9.046, 2.595, 12.77], [2.249, 4.91, 6.278], [8.604, 1.15, 8.511], [9.87, 1.815, 6.053], [2.781, 3.743, 10.782], [10.486, 9.057, 10.108], [8.963, 6.985, 10.749], [9.361, 3.34, 5.716], [0.924, 1.578, 5.588], [7.606, 2.42, 8.326], [9.434, 7.773, 8.234], [8.337, 8.736, 5.915], [10.017, 7.576, 9.692], [4.711, 6.505, 7.564], [4.761, 2.365, 11.9], [7.852, 10.403, 7.83], [8.766, 9.86, 11.975], [9.651, 4.77, 6.46], [9.295, 4.494, 8.032], [0.744, 6.532, 9.534], [6.132, 10.405, 5.872], [3.072, 6.178, 5.63], [8.654, 5.108, 12.51], [4.128, 8.732, 6.1], [7.008, 7.414, 7.65], [8.808, 6.131, 6.125], [6.715, 4.896, 8.414], [2.352, 7.602, 7.696], [9.997, 7.285, 13.227], [8.712, 0.802, 5.474], [3.203, 0.329, 12.69], [2.51, 1.845, 7.785], [9.161, 0.892, 9.988], [4.831, 4.848, 14.271], [0.281, 3.856, 11.157], [9.083, 0.981, 23.918], [4.752, 7.381, 18.253], [6.403, -0.331, 19.638], [2.863, 7.175, 19.151], [9.982, 0.022, 14.475], [9.053, 2.732, 21.963], [1.21, 3.275, 16.214], [1.948, 0.719, 15.873], [1.399, 7.967, 23.991], [6.212, 0.183, 17.713], [9.675, 8.306, 17.83], [3.538, 2.496, 17.71], [5.208, 4.47, 22.447], [9.087, 7.974, 23.927], [9.05, 9.721, 21.971], [5.634, 9.281, 14.193], [6.328, 2.723, 22.151], [3.838, 0.974, 23.93], [9.056, 6.232, 21.962], [9.323, 0.505, 17.193], [1.083, 6.226, 22.162], [1.713, 1.545, 17.701], [7.021, 0.874, 15.324], [2.611, 4.305, 19.847], [3.839, 7.965, 23.918], [7.797, 6.223, 23.544], [10.343, 0.942, 20.353], [10.463, 4.478, 22.449], [10.31, 4.476, 20.424], [5.094, 8.597, 19.964], [7.792, 2.727, 23.544], [3.804, 6.203, 21.97], [8.932, 7.109, 19.069], [7.668, 1.676, 17.111], [10.463, 7.973, 22.46], [3.798, 9.726, 21.973], [3.799, 2.714, 21.964], [3.837, 4.461, 23.924], [10.464, 0.975, 22.456], [1.396, 0.976, 23.986], [1.394, 4.475, 23.982], [7.795, 9.725, 23.552], [0.993, 6.147, 14.188], [10.644, 7.73, 20.276], [1.076, 2.725, 22.165], [2.548, 9.721, 23.561], [6.648, 7.971, 23.975], [1.077, 9.722, 22.178], [9.408, 2.69, 19.929], [6.459, 4.664, 18.235], [6.642, 4.474, 23.973], [3.721, 9.422, 17.833], [9.084, 4.482, 23.914], [1.437, 5.883, 19.868], [3.849, 2.773, 19.788], [2.445, 8.718, 11.318], [5.152, 1.037, 20.353], [2.547, 6.217, 23.554], [9.559, -0.387, 18.942], [5.542, 3.947, 19.836], [5.207, 0.975, 22.453], [8.373, 5.812, 17.38], [6.645, 0.98, 23.976], [2.553, 1.194, 19.619], [8.304, 7.986, 15.543], [5.215, 7.969, 22.451], [10.048, 4.222, 17.144], [6.322, 9.724, 22.167], [10.761, 2.757, 18.425], [2.547, 2.721, 23.552], [6.329, 6.219, 22.153], [8.318, 3.524, 18.401], [2.332, 7.776, 13.786], [2.656, 9.467, 19.822], [8.01, 8.874, 19.615], [7.289, 5.636, 15.086], [5.198, 7.963, 16.377], [7.988, 9.654, 13.998], [10.738, 2.039, 14.435], [2.362, 2.763, 12.985], [4.358, 1.909, 14.523], [6.931, 3.338, 14.242], [4.704, 5.442, 17.46], [3.613, 4.056, 15.949], [2.319, 5.812, 15.612], [5.56, 6.946, 14.355], [0.646, 9.118, 16.075], [6.219, 3.213, 16.778], [10.768, 5.765, 18.296], [1.056, -0.379, 18.304], [4.781, -0.162, 15.968], [9.017, 2.928, 15.836], [6.602, 6.611, 18.881], [7.98, 1.098, 19.334]]}, "run_times": ["melt and quench of 2 cells with the learned potential PET-MAD, 64 runs (166 atoms): 2,112 to 5,669 s each on 4 vCPUs (AMD EPYC, Intel Xeon).", "r²SCAN relaxation, 128 runs (166 atoms): 172 to 1,540 s each on 16 vCPUs (AMD EPYC, Intel Xeon).", "HSE06 single point, 4 runs (166 atoms): 456 to 964 s each on 16 vCPUs (AMD EPYC, Intel Xeon)."]}